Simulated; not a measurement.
{"formula": "ZrSiO4", "space_group": "I4_1/amd", "property": "core-level binding energy in X-ray photoemission", "of": {"line": "O 1s"}, "method": {"name": "HSE06 without the valence electrons' spin–orbit coupling, with a core electron taken out of one atom in a supercell of 48 atoms, and the valence electrons relaxed (ΔSCF)", "program": "dft", "known_error": "In our tests without moments, this calculation in HSE06 missed 25 measured lines of B to Ti by 0.45 eV on average, mostly on the low side."}, "notes": ["The hole leaves the supercell charged. The DFT code adds 0.66 eV for its periodic images, with the electrons' permittivity of 3.8 to 4.0 that it gives in r²SCAN.", "Counted from the valence band's top, an energy tells as much of that top as of the atom's charge, and a spectrum that is counted from the Fermi level would lie higher.", "The energies are the calculation's own, with no measured line to set their scale. In the supercell, the DFT code's search for a lower state of the electrons was off. Satellites, vibrations and surfaces are left out.", "The remaining notes are on the crystal's structure and ground state.", "The gap in r²SCAN is typically 20 to 30% too narrow, by our tests."], "values": {"binding_energy_from_the_valence_band_top_eV": 527.03, "counted_from": "the valence band's top"}, "structure": {"origin_choice": 2, "cell": {"a": 6.624, "c": 5.989}, "sites": [["Zr", "4a", 0, 0.75, 0.125], ["Si", "4b", 0, 0.25, 0.375], ["O", "16h", 0, 0.066, 0.1959]], "relaxed_in": "r²SCAN", "starting_structure": "a measured one from the Crystallography Open Database"}, "ground_state": {"method": "r²SCAN", "program": "dft", "energy_above_hull_meV_per_atom": 0, "magnetic_order": "none"}, "notes_on_the_results": {"notes": ["The same calculation in plain r²SCAN gives 528.49 eV. Part of that difference is the core's own, and alike in all of the element's crystals."]}, "run_times": {"this_property": ["HSE06 single point (12 atoms, 32 k-points): 8 s on 16 vCPUs (AMD EPYC).", "r²SCAN DFPT permittivity and Born charges with their ground state (12 atoms, 4×4×4 k-mesh, 4×4×4 k-mesh for the density and further k-points of its own for the field's response): 8 s on 4 vCPUs (AMD EPYC).", "pydefect, image-charge correction: 2 s on 4 vCPUs (Intel Xeon).", "HSE06 ΔSCF core-level binding energy from a ground state and a spin-polarised core-hole run (48 atoms, 2×2×2 k-mesh): 5.2 min on 16 vCPUs (AMD EPYC).", "r²SCAN single point (12 atoms, 32 k-points): 4 s on 4 vCPUs (AMD EPYC).", "r²SCAN ΔSCF core-level binding energy from a ground state and a spin-polarised core-hole run (48 atoms, 2×2×2 k-mesh): 25 s on 16 vCPUs (AMD EPYC).", "Together these used 92 vCPU-minutes."]}}